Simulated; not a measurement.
{"formula": "Hf4Co2In5", "space_group": "P2/m", "property": "orbital make-up of the electronic states", "method": {"name": "r²SCAN, with Löwdin's projections of the states", "program": "our DFT code", "known_error": "In our tests on 61 crystals, our DFT code and VASP agreed within 0.05 eV on a centre and 1 point on a share nine times in ten, but another choice of orbitals often changes a share by 10 to 60% of itself, and typically moves a centre by 0.1 eV, or by 0.3 for an early metal's d and 0.7 for a metal's p."}, "notes": ["Our DFT code projects the states on free atoms' orbitals, made orthogonal by Löwdin's method, and our own script averages over energy, so counts and shares are approximate.", "A shell's centre is the mean energy of the middle 80% of its filled states, over all its element's atoms, and its marks are the means around their 10% and 90% points. Its count includes its share of the bonds, so a formally empty shell has one too.", "Energies are from the Fermi level, and states are counted down to −12 eV, or −17 for Hf 5d, In 5s and In 5p. A shell may have gaps between its marks, so its centre is a mean and needn't be a level. Weight in a distant band can pull a mark far out, and the centre too.", "Densities of states are of both spins, and are converged to about 5%, except beside narrow peaks and in dips. Those at the Fermi level are averaged over about 0.1 eV, so beside a steep edge they take in its tail.", "The rest of the states lies in shells that aren't named, such as most elements' outer s, or in no orbital, as between the atoms. Most metals' empty p shells aren't projected on, so their neighbours' counts and shares take in part of that weight.", "These states are calculated without spin–orbit coupling, which would split Hf 5d and In 5p.", "The remaining notes are on the crystal's structure and ground state.", "r²SCAN can give a metal moments that are too large, or that the real one lacks, and can choose the wrong order."], "values": {"filled_shells": {"Hf 5d": {"electrons_per_atom": 3.1, "centre_eV": -2.37, "lower_mark_eV": -5.3, "upper_mark_eV": -0.5}, "Co 3d": {"electrons_per_atom": 7.8, "centre_eV": -2.29, "lower_mark_eV": -3.6, "upper_mark_eV": -1.1}, "In 5s": {"electrons_per_atom": 1.0, "centre_eV": -6.07, "lower_mark_eV": -8.8, "upper_mark_eV": -2.4}, "In 5p": {"electrons_per_atom": 2.2, "centre_eV": -3.14, "lower_mark_eV": -7.2, "upper_mark_eV": -0.7}}, "states_at_the_fermi_level_per_eV_per_atom": 0.28, "mean_states_per_eV_per_atom_in_ranges_from_the_fermi_level": {"−1.5 to 0 eV": 0.65, "−0.3 to 0 eV": 0.43, "0 to 0.3 eV": 0.3, "0 to 1.5 eV": 0.48}, "shares_at_the_fermi_level_percent": {"Hf 5d": 52, "In 5p": 24, "Co 3d": 16, "In 5s": 2, "the rest": 6}, "states_at_the_fermi_level_per_eV_per_atom_of_its_element": {"Hf 5d": 0.4, "Co 3d": 0.24, "In 5s": 0.015, "In 5p": 0.15}}, "structure": {"cell": {"a": 7.505, "b": 3.219, "c": 9.064, "beta": 94.56}, "sites": [["Hf", "2m", 0.3016, 0, 0.5622], ["Hf", "2m", 0.3131, 0, 0.156], ["Co", "2n", 0.4235, 0.5, 0.3658], ["In", "1b", 0, 0.5, 0], ["In", "2n", 0.0385, 0.5, 0.3335], ["In", "2n", 0.3449, 0.5, 0.8598]], "relaxed_in": "r²SCAN", "starting_structure": "a calculated one, made by putting other elements into a structure from the Materials Project or the Crystallography Open Database and relaxing it with the learned potential PET-OMat"}, "ground_state": {"method": "r²SCAN", "program": "our DFT code", "energy_above_hull_meV_per_atom": 0, "magnetic_order": "antiferromagnetic"}, "notes_on_the_results": {"notes": ["Within 1.5 eV of the Fermi level the density of states, per eV and atom and averaged over about 0.1 eV, is highest (0.97) at −1.45 eV. Within 1.5 eV of the Fermi level it is lowest (0.28) at +0.05 eV."]}, "run_times": {"this_property": ["Our DFT code, r²SCAN single point with density of states (22 atoms, 132 k-points, 720-point k-mesh for the density of states, spin-polarised): 8.7 min on 16 vCPUs (Intel Xeon)."]}}